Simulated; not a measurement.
{"formula": "Y3Ni6Sn5", "space_group": "Immm", "property": "plasma frequency and Fermi velocity", "method": {"name": "r²SCAN", "program": "The DFT code and BoltzTraP2 26.3.1", "known_error": "In our tests on 28 metals, its plasma frequencies missed the measured ones by 13% in the median and were mostly too high, most of all in the magnets Fe and FeSn, at 1.7 and 2.6 times the measured."}, "notes": ["BoltzTraP2 interpolated the bands from 2547 irreducible k-points. The sums over the Fermi surface are at 300 K, without spin–orbit coupling. The plasma frequency is Drude's, unscreened. All electrons are taken to have one mean free path λ, which isn't calculated. Correlations that make electrons heavier are left out."], "structure": {"cell": {"a": 4.314, "b": 9.609, "c": 12.29}, "sites": [["Y", "2a", 0, 0, 0], ["Y", "4i", 0, 0, 0.3121], ["Ni", "4h", 0, 0.1822, 0.5], ["Ni", "8l", 0, 0.2782, 0.1151], ["Sn", "2d", 0.5, 0, 0.5], ["Sn", "8l", 0, 0.3411, 0.3305]], "relaxed_in": "r²SCAN", "starting_structure": "a calculated one from the Alexandria database"}, "values": {"plasma_frequency_eV": 3.31, "rms_fermi_velocity_1e5_m_per_s": 3.09, "resistivity_times_mean_free_path_1e-16_ohm_m2": 14.8, "lowest_plasma_frequency_eV": 2.94, "highest_plasma_frequency_eV": 3.8, "resistivity_times_mean_free_path_along_best_axis_1e-16_ohm_m2": 10.7, "resistivity_times_mean_free_path_along_worst_axis_1e-16_ohm_m2": 19.4}, "ground_state": {"method": "r²SCAN", "program": "dft", "energy_above_hull_meV_per_atom": 17, "magnetic_order": "none"}, "notes_on_the_results": {"notes": ["The plasma frequency is 3.80 eV along a, 3.14 along b and 2.94 along c, with a root mean square of 3.31. On their own k-mesh, these sums have 0.80 states per eV and atom at the Fermi level.", "The resistivity times λ is 10.7 × 10⁻¹⁶ Ω m² along a, 17.5 along b and 19.4 along c, with a harmonic mean of 14.8."]}, "run_times": {"this_property": ["r²SCAN single point with band energies, 12 runs (14 atoms, 192 k-points): from 12 s (bands at 54 k-points) to 55 s (bands at 849 k-points) on 16 vCPUs (AMD EPYC), summing to 6.9 min.", "BoltzTraP2, band interpolation and Boltzmann transport, 5 runs (14 atoms): from 3 s (7 bands, 54 irreducible k-points) to 39 s (8 bands, 2,547 irreducible k-points) on 4 vCPUs (AMD EPYC), summing to 54 s.", "Together these used 1.9 vCPU-hours."]}}